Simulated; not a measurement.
{"formula": "C12H10Br2CdN4S4", "space_group": "P2_12_12", "property": "spin–orbit splittings at the band edges", "method": {"name": "r²SCAN with spin–orbit coupling", "program": "dft", "known_error": "In our tests on 11 semiconductors with no atom heavier than tellurium, r²SCAN's split-off energies were typically 5% under the measured ones (in Carrier and Wei, arXiv:cond-mat/0403409), while its gaps are usually too narrow, and its spin splittings have had only one test against measurement (Sakano et al., arXiv:1205.3005)."}, "notes": ["The bands, and so the gap, were made self-consistent with spin–orbit coupling, with no atom moved.", "Coordinates of k are in the reciprocal axes of the conventional cell.", "The remaining notes are on the crystal's structure and ground state.", "In a crystal of molecules, the gap in r²SCAN+rVV10 was typically 35 to 45% narrower than by G₀W₀ in our tests."], "values": {"r²SCAN_gap_without_the_coupling_eV": 2.58, "r²SCAN_gap_with_the_coupling_eV": 2.56, "valence_top_at": "near k = (0, 0, 0.48)", "conduction_bottom_at": "Γ", "valence_spin_splitting_meV": 4, "valence_spin_splitting_coefficient_α_eV_Å": 0.07, "conduction_spin_splitting_meV": 0, "conduction_spin_splitting_coefficient_α_eV_Å": "under 0.05"}, "structure": {"cell": {"a": 10.907, "b": 16.499, "c": 4.932}, "sites": [["Cd", "2a", 0, 0, 0.2405], ["C", "4c", 0.0122, 0.3837, 0.2936], ["C", "4c", 0.0526, 0.2555, 0.5], ["C", "4c", 0.0829, 0.313, 0.3103], ["C", "4c", 0.0902, 0.6072, 0.4602], ["C", "4c", 0.1159, 0.6672, 0.6456], ["C", "4c", 0.1766, 0.8508, 0.2633], ["N", "4c", 0.0437, 0.7327, 0.6647], ["N", "4c", 0.182, 0.7981, 0.1044], ["H", "4c", 0.0675, 0.7751, 0.8092], ["H", "4c", 0.1025, 0.1994, 0.528], ["H", "4c", 0.1492, 0.5544, 0.4496], ["H", "4c", 0.161, 0.3031, 0.1779], ["H", "4c", 0.1921, 0.6639, 0.7867], ["S", "4c", 0.0652, 0.4559, 0.0585], ["S", "4c", 0.1677, 0.9224, 0.4954], ["Br", "4c", 0.1285, 0.0989, 0.945]], "relaxed_in": "r²SCAN+rVV10", "starting_structure": "a measured one from the Crystallography Open Database"}, "ground_state": {"method": "r²SCAN+rVV10", "program": "dft", "energy_above_hull_meV_per_atom": 238, "magnetic_order": "none"}, "notes_on_the_results": {"notes": ["Without the coupling, neither edge is a threefold level that lies clear of the other bands, so no split-off energy is given.", "Spins at the valence edge: the band's two branches lie 3.8 meV apart. The edge lies 0.027 Å⁻¹ from the zone-boundary point k = (0, 0, 0.5), where time reversal makes them meet, and under 1 meV higher than the band there. Near that point they part by 2αk, with a linear coefficient α of 0.07 eV Å along [0 0 1] and next to nothing across it. The spins keep mostly to one axis, along [0 0 1]. Their component along it makes up 97% of their squared length, with each direction of k weighted by its splitting squared. Rashba's pattern makes up 0% of the spins' squared length, with the same weights.", "Spins at the conduction edge: the band's two branches lie within 1 meV of each other. Near Γ they have no splitting that is linear in k, or one with a coefficient under 0.05 eV Å."]}, "run_times": {"this_property": ["r²SCAN single point, 2 runs (66 atoms): 16 s (12 k-points) and 38 s (48 k-points) on 16 vCPUs (Intel Xeon).", "r²SCAN single point with band energies, 2 runs (66 atoms, 12 k-points): 43 s (bands at 19 k-points) and 77 s (bands at 39 k-points) on 16 vCPUs (Intel Xeon).", "r²SCAN+SOC single point with band energies (66 atoms, 12 k-points, with a search for the band edges over many further k-points): 7.6 min on 16 vCPUs (Intel Xeon).", "Together these used 2.8 vCPU-hours."]}}